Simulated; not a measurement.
{"formula": "Ba3Ga2Sn2", "space_group": "Immm", "property": "relaxed structure and formation energy", "method": {"name": "r²SCAN", "program": "dft", "known_error": "On alloys and other crystals with few anions or none in our tests, it missed measured formation enthalpies by 0.05 eV per atom and volumes by 1.5% on average. Its competing phases and elements may have used any of our builds. Put on one zero, their energies agreed within 0.13 meV per atom in nine of ten, but about one magnetic run in fifty ended in another state."}, "notes": ["A learned potential took the relaxation's first steps, and DFT finished it. No distortion of lower symmetry was looked for, except any that an order of spins or orbitals brings, so the crystal may be unstable against one.", "The values with spin–orbit coupling rest on a further run, with no atom moved. All the others leave it out.", "The hull is built from a list of measured and predicted phases of these elements, in the same method. Most of those were relaxed by a learned potential and then loosely by DFT, which in a few left the potential's cell as it was.", "The states at the Fermi level are averaged over about 0.1 eV.", "A label such as Ba1 counts that element's sites, in the structure's order.", "The formation energy is relative to bcc Ba, α-Ga and grey Sn.", "Our list of phases has no other structure of this formula, so none was compared.", "r²SCAN puts grey tin, the reference for Sn, about 0.1 eV per atom too far below white tin, the metal (against the real difference in Mehl et al., arXiv:2010.07168). So a metal's formation energy can be about 0.1 eV too high for each Sn atom, as our fit to measured intermetallics also finds, with a wide scatter. That changes its energy above the hull only where elemental Sn is a competing phase."], "values": {"formation_energy_eV_per_atom": -0.739, "energy_above_hull_meV_per_atom": 0, "cohesive_energy_eV_per_atom": 3.36, "band_gap_eV": 0.0, "states_at_fermi_level_per_eV_per_atom": 0.32, "unenhanced_sommerfeld_coefficient_mJ_per_K2_per_mol_of_atoms": 0.74, "density_g_per_cm3": 5.33, "volume_Å3_per_atom": 35.11, "magnetic_order": "none", "formation_energy_with_spin_orbit_eV_per_atom": -0.741, "band_gap_with_spin_orbit_eV": 0.0, "states_at_fermi_level_with_spin_orbit_per_eV_per_atom": 0.32, "dimensions_of_bonding": 3, "is_polar": false, "nearest_neighbours_Å": {"Ga–Ga": 2.44, "Ga–Sn": 2.76, "Ba–Ga": 3.6}, "neighbours": {"Ba1": "8 Ga at 3.69 Å, 4 Sn at 3.80 Å and 6 Ba (4 at 4.35 and 2 at 4.59 Å)", "Ba2": "2 Ga at 3.60 Å, 5 Sn (4 at 3.60 and 1 at 3.79 Å) and 8 Ba (2 at 4.35, 4 at 4.50 and 2 at 4.59 Å)", "Ga": "1 Ga at 2.44 Å, 2 Sn at 2.76 Å and 6 Ba (2 at 3.60 and 4 at 3.69 Å)", "Sn": "2 Ga at 2.76 Å (112° apart) and 7 Ba (4 at 3.60, 1 at 3.79 and 2 at 3.80 Å)"}, "lowest_mixture_of_other_formulas": [{"formula": "BaSn", "space_group": "Cmcm", "share_of_atoms": 0.571, "formation_energy_eV_per_atom": -0.846, "structure_is_from": "the Materials Project"}, {"formula": "BaGa2", "space_group": "P6/mmm", "share_of_atoms": 0.429, "formation_energy_eV_per_atom": -0.577, "structure_is_from": "the Materials Project"}], "energy_above_that_mixture_meV_per_atom": -9}, "structure": {"cell": {"a": 4.589, "b": 5.233, "c": 20.466}, "sites": [["Ba", "2a", 0, 0, 0], ["Ba", "4j", 0.5, 0, 0.1804], ["Ga", "4i", 0, 0, 0.4404], ["Sn", "4j", 0.5, 0, 0.3654]], "relaxed_in": "r²SCAN", "before_relaxation": {"source": "a calculated one, made by putting other elements into a structure from the Materials Project or the Crystallography Open Database and relaxing it with the learned potential PET-OMat", "space_group": "Immm", "cell": {"a": 4.623, "b": 5.268, "c": 20.543}, "sites": [["Ba", "2a", 0, 0, 0], ["Ba", "4j", 0.5, 0, 0.18], ["Ga", "4i", 0, 0, 0.4401], ["Sn", "4j", 0.5, 0, 0.3641]]}}, "notes_on_the_results": {"notes": ["The relaxed crystal is itself among the listed phases, one built by analogy with a form of Ba₃Al₂Sn₂.", "No moments survive from a start with parallel spins."]}, "run_times": {"relaxation_and_ground_state": ["The learned potential PET-MAD, first guess at the structure, which DFT may not use (7 atoms): 10 s on 4 vCPUs (AMD EPYC).", "r²SCAN single point, 3 runs (7 atoms): from 8 s (128 k-points, light settings) to 16 s (128 k-points, spin-polarised, light settings) on 4 vCPUs (AMD EPYC), summing to 37 s.", "r²SCAN relaxation, 2 runs (7 atoms): 13 s (392 k-points, 4 steps) and 14 s (160 k-points, 6 steps) on 16 vCPUs (AMD EPYC).", "r²SCAN single point with band energies (7 atoms, 240 k-points, bands at 220 k-points): 11 s on 16 vCPUs (AMD EPYC).", "r²SCAN single point with density of states (7 atoms, 144 k-points, 1,152-point k-mesh for the density of states): 10 s on 16 vCPUs (AMD EPYC).", "r²SCAN+SOC single point with density of states (7 atoms, 144 k-points, 1,152-point k-mesh for the density of states): 27 s on 16 vCPUs (AMD EPYC).", "Together these used 23 vCPU-minutes."]}}